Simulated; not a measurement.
{"formula": "Ce2Rh3Be", "space_group": "R-3m", "property": "optical response and colour of a metal", "method": {"name": "r²SCAN", "program": "dft", "known_error": "In our tests on 21 metals, its reflectance near 633 nm missed the measured one by 4 percentage points in the median, but by 19 to 28 in copper, TiN and AuAl₂, and in an earlier test by 38 in VN."}, "notes": ["The spectrum is that of independent particles, without local fields or spin–orbit coupling. The free electrons' damping isn't calculated, but taken as 0.1 eV. The transitions between bands are smeared by 0.1 eV, and their lifetimes, which would smooth peaks and dips, are left out.", "A reflectance is a flat surface's at normal incidence, and the colour is that of its mirror reflection in daylight. They and ε are means over polarisations. The film is free-standing and has that mean ε, and the sunlight is AM1.5G. The sphere is far smaller than the wavelength, and a value for a range is a mean over photon energy.", "These are the figures of the magnetic order that is given, and can change much with that order. The plasma energy and colour can be far off if the moments are false. Correlation, which makes the electrons of a narrow f band heavier, is left out, so the real plasma energies are probably lower. r²SCAN misplaces the f levels of Ce, so the transitions from or to them are unreliable.", "The lowest plasmon is taken as the first energy at which ε₁ rises through zero with an ε₂ under 2, or under 5 if that zero is sharp. The strongest peak of energy loss can lie far higher. Over 8 eV ε₁ often grazes zero, so the plasmon can be many eV wide, and another zero could have counted. Its energy hasn't been tested against measurement.", "The remaining notes are on the crystal's structure and ground state.", "r²SCAN leaves the 4f electron of trivalent Ce at the Fermi level, which can make an insulator a metal. A partly filled 4f shell has several states in r²SCAN, and a calculation can end in one that is up to 0.1 eV per atom above the lowest.", "r²SCAN can give a metal moments that are too large, or that the real one lacks, and can choose the wrong order."], "caution": "The crystal's structure or ground state is in some doubt; see the notes after the results.", "values": {"unscreened_plasma_energy_of_free_electrons_eV": 2.98, "least_unscreened_plasma_energy_over_polarisations_eV": 2.6, "polarisation_of_plasmon_and_onset": "along c", "lowest_plasmon_eV": 13.81, "interband_onset_eV": null, "reflectance_percent": {"450 nm": 58, "550 nm": 59, "633 nm": 59, "650 nm": 59}, "permittivity_at_633_nm": {"ε1": 7.9, "ε2": 33}, "interband_ε2": {"0.5 eV": 62, "0.75 eV": 50, "1 eV": 40, "1.25 eV": 35, "1.5 eV": 32, "2 eV": 33, "3 eV": 22, "5 eV": 9.2}, "colour_CIELAB": {"L*": 81, "a*": 0, "b*": 1, "C*": 1}, "sunlight_absorbed_by_an_opaque_piece_percent": 40, "daylight_through_a_10_nm_film_percent": 14, "width_of_hyperbolic_range_eV": 0.0, "absorption_of_a_small_sphere_in_water_um2_per_um3": {"400 to 700 nm": 9.7, "700 to 1350 nm": 3.5}, "mean_interband_ε2_from_800_to_2500_nm": 43}, "structure": {"cell": {"a": 5.607, "c": 11.174}, "sites": [["Ce", "6c", 0, 0, 0.3685], ["Rh", "9d", 0.5, 0, 0.5], ["Be", "3a", 0, 0, 0]], "relaxed_in": "r²SCAN", "starting_structure": "a calculated one from the Alexandria database"}, "ground_state": {"method": "r²SCAN", "program": "dft", "energy_above_hull_meV_per_atom": 0, "magnetic_order": "ferromagnetic", "kind_of_order_is_decided_in_this_method": false}, "notes_on_the_results": {"notes": ["The free electrons' plasma energy is 2.98 eV (2.6 across c and 3.6 along c). The plasmon is given for light polarised along c, where the crystal conducts best. That polarisation's ε₁ first rises through zero at 0.89 eV, but with an ε₂ of 38 that is too damped to count as a plasmon. The lowest zero that is sharp, or has little loss, is the plasmon at 13.81 eV.", "Up to 8 eV, the mean ε₂ of the transitions between bands has a local peak of 63 at 0.5 eV. For light polarised along c, the ε₂ of the transitions between bands is already over 1 at 0.3 eV, the lowest energy that is looked at, so no onset is given. A clear window, in which it stays under 1 just above the plasmon, is looked for only where the plasmon lies under 5 eV.", "At 633 nm, depending on the polarisation, it reflects 60% across c and 58% along c, a contrast of 2 points.", "The absorption of a small sphere of it in water has no strong, clear peak between 0.5 and 5 eV, but rises to 59 μm² per μm³ by 5 eV. The sphere's plasmon needs ε₁ near −3.5 and a small ε₂.", "From 0.3 eV, the lowest energy that is looked at, to 0.88 eV, ε₁ is negative for one polarisation and positive for another, and that is the widest of several such stretches. But to count as hyperbolic it has to be larger in size than ε₂ in both, and no such range is 0.05 eV wide. Within that stretch it comes nearest at 0.64 eV, where ε is 29 + 59i across c and −19 + 61i along c.", "The remaining notes are on the crystal's structure and ground state.", "The magnetic order is undecided, since the lowest states are too close to rank with confidence."]}, "run_times": {"this_property": ["r²SCAN single point with independent-particle optics (6 atoms, 1,568 k-points, 70 empty bands, k·p interpolation between the k-points, spin-polarised): 23 min on 16 vCPUs (Intel Xeon)."]}}